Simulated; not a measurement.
{"material": "monolayer HfS₂ on Sb(0001)", "family": "contacts to monolayer semiconductors", "design": {"channel": "HfS2", "contact": "Sb", "face": null}, "system": "monolayer HfS₂ on Sb(0001)", "channel": "HfS₂", "contact": "Sb", "contact_structure": "arsenic type", "contact_face": "(0001)", "method": "One unstrained sheet on a slab of the contact, relaxed in r²SCAN+rVV10 by our DFT code, with 0.1 eV of Gaussian smearing, from a structure that the learned potential PET-MAD had chosen and relaxed. The free sheet's HSE06 band edges, with spin–orbit shifts from r²SCAN in VASP, are placed by the electrostatic potential at the sheet's innermost atoms. The values are the cells' weighted mean.", "check_against_measurements": {"summary": "Against published spectra of 18 monolayers on clean conductors (such as those of Bruix et al.), hole barriers were 0.20 eV off (root mean square, and 0.64 at worst), and the change from one channel to another 0.13 eV off, while three monolayer transistors' electron barriers (Xing et al. and Liu et al.) were 0.16 to 0.63 eV under the calculated ones. The change from one contact to another is much less sure: in those spectra it was 0.23 eV off, no better than predicting no change (0.20), and in devices, mostly of thicker flakes that were calculated as one sheet, it was 0.34 eV off against 0.42, a gain that rests on one laboratory's series, with only 5 of 14 large calculated changes measured at half their size or more. One more measured contact gave no result, as its relaxation didn't settle. A later comparison, with one spectrum each of MoSSe, WSSe, PtTe₂, phosphorene, arsenene and PbI₂ (such as that of Sakano et al.), was worse: their hole barriers were 0.38 eV off (0.73 for phosphorene), and a change of channel 0.41 eV, against 0.73 for predicting none. Beyond those, only the dichalcogenides of Mo and W, PtSe₂, InSe and GaSe were compared. The other properties, the metallic compounds and most of the other contacts weren't.", "properties": {"electron barrier": {"bar": "missed, with an error of 0.23 eV in a change of contact in spectra, against 0.20 for predicting no change, though it met the bar in devices and, over all the spectra, for a change of channel", "least_change_taken_as_resolved": "0.45 eV"}, "hole barrier": {"bar": "missed, with an error of 0.23 eV in a change of contact in spectra, against 0.20 for predicting no change, though it met the bar in devices and, over all the spectra, for a change of channel", "least_change_taken_as_resolved": "0.45 eV"}}, "failed": {"a barrier's change between two contacts, against spectra": "an error in a change of 0.23 eV, against a bar of 0.40 and 0.20 for predicting no change, though it beat that against devices"}}, "limits": "This is an ideal, clean and static contact to an undoped sheet, unlike a metal that is evaporated straight onto one. The free sheet's edges are moved rigidly, which leaves out the contact's screening of the gap and the mixing of their states. Barriers read from transistors can be far lower. Only pure Fe, Co and Ni have spin, and no charge density wave is looked for, though a contact's free top layer can relax into one. The sheet can shift one thin slab's work function by up to about 0.3 eV.", "definitions": "The electron barrier is the sheet's conduction edge less the Fermi level, and the hole barrier the Fermi level less its valence edge. The spacing is between the two facing planes of atoms. The work of separation parts the two without letting either relax.", "free_sheet": {"structure": "1T", "lattice_A": [3.633, 3.633], "ionisation_energy_eV": 6.946, "electron_affinity_eV": 4.893}, "values": {"electron_barrier_eV": 0.237, "hole_barrier_eV": 1.816, "work_function_of_slab_underside_eV": 4.425, "vacuum_level_change_on_adding_sheet_eV": 0.676, "rigid_work_of_separation_J_per_m2": 0.247, "spacing_between_outer_planes_A": 3.309}, "cells": [{"contact_thickness": "6 planes", "contact_strains": [0.0091, 0.0091], "area_A2": 148.61, "weight": 0.5, "values": {"electron_barrier_eV": 0.237, "hole_barrier_eV": 1.816, "work_function_of_slab_underside_eV": 4.426, "vacuum_level_change_on_adding_sheet_eV": 0.675, "rigid_work_of_separation_J_per_m2": 0.243, "spacing_between_outer_planes_A": 3.311}, "largest_force_eV_per_A": 0.003, "structure_from_learned_potential": {"cell_A": [[-3.633, 12.586, 0.0], [-9.083, -9.439, 0.0], [0.0, 0.0, 29.277]], "symbols": ["Hf", "S", "S", "Hf", "S", "S", "Hf", "S", "S", "Hf", "S", "S", "Hf", "S", "S", "Hf", "S", "S", "Hf", "S", "S", "Hf", "S", "S", "Hf", "S", "S", "Hf", "S", "S", "Hf", "S", "S", "Hf", "S", "S", "Hf", "S", "S", "Sb", "Sb", "Sb", "Sb", "Sb", "Sb", "Sb", "Sb", "Sb", "Sb", "Sb", "Sb", "Sb", "Sb", "Sb", "Sb", "Sb", "Sb", "Sb", "Sb", "Sb", "Sb", "Sb", "Sb", "Sb", "Sb", "Sb", "Sb", "Sb", "Sb", "Sb", "Sb", "Sb", "Sb", "Sb", "Sb", "Sb", "Sb", "Sb", "Sb", "Sb", "Sb", "Sb", "Sb", "Sb", "Sb", "Sb", "Sb", "Sb", "Sb", "Sb", "Sb", "Sb", "Sb"], "positions_A": [[-11.52, 1.202, 20.868], [-11.516, 3.341, 22.219], [-9.734, 2.224, 19.36], [-13.336, 4.348, 20.766], [-13.311, 6.448, 22.186], [-11.524, 5.39, 19.293], [-15.141, 7.495, 20.787], [-15.13, 9.564, 22.261], [-13.335, 8.584, 19.345], [-9.702, 4.346, 20.755], [-9.703, 6.445, 22.172], [-7.875, 5.384, 19.299], [-11.511, 7.497, 20.741], [-11.477, 9.574, 22.203], [-9.683, 8.544, 19.29], [-13.322, 10.646, 20.849], [-13.303, 12.753, 22.26], [-11.539, 11.696, 19.351], [-7.878, 7.485, 20.76], [-7.898, 9.577, 22.196], [-6.023, 8.524, 19.375], [-9.692, 10.642, 20.754], [-9.68, 12.738, 22.18], [-7.863, 11.669, 19.308], [-11.515, 13.789, 20.786], [-11.517, 15.897, 22.189], [-9.709, 14.835, 19.302], [-4.243, 7.486, 20.87], [-4.269, 9.598, 22.277], [-2.435, 8.546, 19.445], [-6.066, 10.633, 20.81], [-6.075, 12.756, 22.193], [-4.243, 11.655, 19.377], [-7.879, 13.784, 20.736], [-7.882, 15.869, 22.183], [-6.054, 14.846, 19.304], [-9.694, 16.926, 20.763], [-9.728, 19.004, 22.221], [-7.86, 18.008, 19.365], [-2.425, 8.383, 16.125], [-5.47, 5.243, 16.14], [-1.23, 4.168, 16.152], [-8.447, 2.098, 16.142], [-4.244, 1.052, 16.134], [0.012, 0.016, 16.144], [-7.265, -2.11, 16.151], [-6.681, 9.47, 16.144], [-9.689, 6.298, 16.171], [-10.273, 3.852, 14.666], [-4.247, 10.15, 14.658], [-9.072, -0.354, 14.658], [-7.282, 7.009, 14.665], [-3.038, 5.923, 14.656], [-7.883, -4.562, 14.671], [-6.047, 2.801, 14.635], [-1.82, 1.735, 14.643], [-4.864, -1.39, 14.642], [-10.9, 1.398, 12.332], [-4.844, 7.691, 12.332], [-9.689, -2.797, 12.332], [-7.872, 4.545, 12.332], [-3.633, 3.496, 12.332], [-8.478, -6.992, 12.332], [-6.661, 0.35, 12.332], [-2.422, -0.699, 12.332], [-5.45, -3.846, 12.332], [-6.055, -6.293, 10.847], [-9.083, -9.439, 10.847], [-8.478, 2.098, 10.847], [-3.028, -3.146, 10.847], [-11.505, -1.049, 10.847], [-7.266, -2.098, 10.847], [-5.45, 5.244, 10.847], [-10.294, -5.244, 10.847], [-4.239, 1.049, 10.847], [-10.294, 3.846, 8.484], [-4.239, 10.139, 8.484], [-9.083, -0.35, 8.484], [-7.266, 6.992, 8.484], [-3.028, 5.943, 8.484], [-7.872, -4.545, 8.484], [-6.055, 2.797, 8.484], [-1.817, 1.748, 8.484], [-4.844, -1.398, 8.484], [-5.45, -3.846, 7.0], [-8.478, -6.992, 7.0], [-7.872, 4.545, 7.0], [-2.422, -0.699, 7.0], [-10.9, 1.398, 7.0], [-6.661, 0.35, 7.0], [-4.844, 7.691, 7.0], [-9.689, -2.797, 7.0], [-3.633, 3.496, 7.0]]}, "structure_after_dft": {"cell_A": [[-3.633, 12.586, 0.0], [-9.083, -9.439, 0.0], [0.0, 0.0, 29.277]], "symbols": ["Hf", "S", "S", "Hf", "S", "S", "Hf", "S", "S", "Hf", "S", "S", "Hf", "S", "S", "Hf", "S", "S", "Hf", "S", "S", "Hf", "S", "S", "Hf", "S", "S", "Hf", "S", "S", "Hf", "S", "S", "Hf", "S", "S", "Hf", "S", "S", "Sb", "Sb", "Sb", "Sb", "Sb", "Sb", "Sb", "Sb", "Sb", "Sb", "Sb", "Sb", "Sb", "Sb", "Sb", "Sb", "Sb", "Sb", "Sb", "Sb", "Sb", "Sb", "Sb", "Sb", "Sb", "Sb", "Sb", "Sb", "Sb", "Sb", "Sb", "Sb", "Sb", "Sb", "Sb", "Sb", "Sb", "Sb", "Sb", "Sb", "Sb", "Sb", "Sb", "Sb", "Sb", "Sb", "Sb", "Sb", "Sb", "Sb", "Sb", "Sb", "Sb", "Sb"], "positions_A": [[-11.516, 1.203, 20.908], [-11.512, 3.336, 22.275], [-9.728, 2.231, 19.404], [-13.33, 4.347, 20.816], [-13.311, 6.445, 22.245], [-11.519, 5.392, 19.344], [-15.136, 7.495, 20.835], [-15.13, 9.567, 22.314], [-13.331, 8.58, 19.392], [-9.698, 4.35, 20.803], [-9.699, 6.446, 22.233], [-7.873, 5.393, 19.349], [-11.507, 7.497, 20.792], [-11.48, 9.577, 22.262], [-9.686, 8.545, 19.341], [-13.323, 10.647, 20.891], [-13.304, 12.754, 22.314], [-11.539, 11.697, 19.397], [-7.876, 7.489, 20.808], [-7.896, 9.58, 22.255], [-6.025, 8.53, 19.416], [-9.693, 10.642, 20.805], [-9.68, 12.74, 22.237], [-7.864, 11.67, 19.359], [-11.513, 13.794, 20.835], [-11.513, 15.899, 22.247], [-9.708, 14.84, 19.352], [-4.24, 7.49, 20.91], [-4.265, 9.598, 22.329], [-2.432, 8.549, 19.478], [-6.065, 10.634, 20.856], [-6.074, 12.754, 22.249], [-4.238, 11.658, 19.419], [-7.877, 13.787, 20.787], [-7.88, 15.87, 22.24], [-6.05, 14.847, 19.354], [-9.691, 16.932, 20.812], [-9.722, 19.009, 22.276], [-7.857, 18.011, 19.408], [-2.422, 8.383, 16.048], [-5.469, 5.242, 16.072], [-1.223, 4.17, 16.08], [-8.447, 2.095, 16.073], [-4.24, 1.053, 16.074], [0.016, 0.017, 16.072], [-7.264, -2.113, 16.079], [-6.679, 9.467, 16.073], [-9.687, 6.297, 16.104], [-10.27, 3.853, 14.584], [-4.243, 10.153, 14.575], [-9.069, -0.354, 14.571], [-7.279, 7.007, 14.583], [-3.038, 5.924, 14.572], [-7.878, -4.562, 14.586], [-6.045, 2.798, 14.555], [-1.82, 1.738, 14.562], [-4.858, -1.386, 14.562], [-10.9, 1.398, 12.281], [-4.844, 7.691, 12.281], [-9.689, -2.797, 12.281], [-7.872, 4.545, 12.281], [-3.633, 3.496, 12.281], [-8.478, -6.992, 12.281], [-6.661, 0.35, 12.281], [-2.422, -0.699, 12.281], [-5.45, -3.846, 12.281], [-6.055, -6.293, 10.798], [-9.083, -9.439, 10.798], [-8.478, 2.098, 10.798], [-3.028, -3.146, 10.798], [-11.505, -1.049, 10.798], [-7.266, -2.098, 10.798], [-5.45, 5.244, 10.798], [-10.294, -5.244, 10.798], [-4.239, 1.049, 10.798], [-10.294, 3.846, 8.509], [-4.239, 10.139, 8.509], [-9.083, -0.35, 8.509], [-7.266, 6.992, 8.509], [-3.028, 5.943, 8.509], [-7.872, -4.545, 8.509], [-6.055, 2.797, 8.509], [-1.817, 1.748, 8.509], [-4.844, -1.398, 8.509], [-5.45, -3.846, 7.013], [-8.478, -6.992, 7.013], [-7.872, 4.545, 7.013], [-2.422, -0.699, 7.013], [-10.9, 1.398, 7.013], [-6.661, 0.35, 7.013], [-4.844, 7.691, 7.013], [-9.689, -2.797, 7.013], [-3.633, 3.496, 7.013]]}}, {"contact_thickness": "8 planes", "contact_strains": [0.0091, 0.0091], "area_A2": 148.61, "weight": 0.5, "values": {"electron_barrier_eV": 0.237, "hole_barrier_eV": 1.816, "work_function_of_slab_underside_eV": 4.423, "vacuum_level_change_on_adding_sheet_eV": 0.677, "rigid_work_of_separation_J_per_m2": 0.251, "spacing_between_outer_planes_A": 3.307}, "largest_force_eV_per_A": 0.006, "structure_from_learned_potential": {"cell_A": [[-3.633, 12.586, 0.0], [-9.083, -9.439, 0.0], [0.0, 0.0, 33.158]], "symbols": ["Hf", "S", "S", "Hf", "S", "S", "Hf", "S", "S", "Hf", "S", "S", "Hf", "S", "S", "Hf", "S", "S", "Hf", "S", "S", "Hf", "S", "S", "Hf", "S", "S", "Hf", "S", "S", "Hf", "S", "S", "Hf", "S", "S", "Hf", "S", "S", "Sb", "Sb", "Sb", "Sb", "Sb", "Sb", "Sb", "Sb", "Sb", "Sb", "Sb", "Sb", "Sb", "Sb", "Sb", "Sb", "Sb", "Sb", "Sb", "Sb", "Sb", "Sb", "Sb", "Sb", "Sb", "Sb", "Sb", "Sb", "Sb", "Sb", "Sb", "Sb", "Sb", "Sb", "Sb", "Sb", "Sb", "Sb", "Sb", "Sb", "Sb", "Sb", "Sb", "Sb", "Sb", "Sb", "Sb", "Sb", "Sb", "Sb", "Sb", "Sb", "Sb", "Sb", "Sb", "Sb", "Sb", "Sb", "Sb", "Sb", "Sb", "Sb", "Sb", "Sb", "Sb", "Sb", "Sb", "Sb", "Sb", "Sb", "Sb", "Sb"], "positions_A": [[-10.757, 4.164, 24.615], [-10.769, 6.251, 26.058], [-8.899, 5.201, 23.224], [-12.573, 7.32, 24.635], [-12.551, 9.415, 26.064], [-10.75, 8.349, 23.177], [-14.396, 10.466, 24.687], [-14.393, 12.584, 26.072], [-12.602, 11.507, 23.183], [-8.943, 7.309, 24.664], [-8.956, 9.426, 26.057], [-7.109, 8.329, 23.246], [-10.76, 10.462, 24.605], [-10.765, 12.546, 26.053], [-8.933, 11.522, 23.175], [-12.575, 13.604, 24.63], [-12.61, 15.686, 26.08], [-10.738, 14.68, 23.228], [-7.132, 10.46, 24.638], [-7.112, 12.56, 26.061], [-5.32, 11.507, 23.174], [-8.938, 13.609, 24.66], [-8.94, 15.676, 26.139], [-7.13, 14.705, 23.232], [-10.756, 16.748, 24.731], [-10.792, 18.855, 26.144], [-8.937, 17.807, 23.326], [-3.5, 10.461, 24.637], [-3.491, 12.567, 26.043], [-1.68, 11.496, 23.166], [-5.309, 13.613, 24.623], [-5.27, 15.688, 26.09], [-3.49, 14.668, 23.164], [-7.121, 16.76, 24.746], [-7.105, 18.869, 26.158], [-5.343, 17.818, 23.25], [-8.949, 19.9, 24.756], [-8.95, 22.043, 26.1], [-7.163, 20.919, 23.255], [-2.388, 8.393, 20.008], [-5.458, 5.244, 19.991], [-1.201, 4.172, 20.009], [-8.491, 2.097, 20.013], [-4.252, 1.019, 20.008], [0.004, -0.004, 20.03], [-7.263, -2.099, 20.0], [-6.656, 9.457, 20.004], [-9.707, 6.315, 20.012], [-10.304, 3.856, 18.524], [-4.221, 10.139, 18.523], [-9.067, -0.345, 18.501], [-7.281, 7.006, 18.518], [-3.014, 5.937, 18.524], [-7.882, -4.54, 18.501], [-6.064, 2.78, 18.519], [-1.822, 1.722, 18.523], [-4.848, -1.411, 18.495], [-10.9, 1.398, 16.207], [-4.844, 7.691, 16.207], [-9.689, -2.797, 16.207], [-7.872, 4.545, 16.207], [-3.633, 3.496, 16.207], [-8.478, -6.992, 16.207], [-6.661, 0.35, 16.207], [-2.422, -0.699, 16.207], [-5.45, -3.846, 16.207], [-6.055, -6.293, 14.725], [-9.083, -9.439, 14.725], [-8.478, 2.098, 14.725], [-3.028, -3.146, 14.725], [-11.505, -1.049, 14.725], [-7.266, -2.098, 14.725], [-5.45, 5.244, 14.725], [-10.294, -5.244, 14.725], [-4.239, 1.049, 14.725], [-10.294, 3.846, 12.322], [-4.239, 10.139, 12.322], [-9.083, -0.35, 12.322], [-7.266, 6.992, 12.322], [-3.028, 5.943, 12.322], [-7.872, -4.545, 12.322], [-6.055, 2.797, 12.322], [-1.817, 1.748, 12.322], [-4.844, -1.398, 12.322], [-5.45, -3.846, 10.839], [-8.478, -6.992, 10.839], [-7.872, 4.545, 10.839], [-2.422, -0.699, 10.839], [-10.9, 1.398, 10.839], [-6.661, 0.35, 10.839], [-4.844, 7.691, 10.839], [-9.689, -2.797, 10.839], [-3.633, 3.496, 10.839], [-6.055, -6.293, 8.488], [-9.083, -9.439, 8.488], [-8.478, 2.098, 8.488], [-3.028, -3.146, 8.488], [-11.505, -1.049, 8.488], [-7.266, -2.098, 8.488], [-5.45, 5.244, 8.488], [-10.294, -5.244, 8.488], [-4.239, 1.049, 8.488], [-4.844, -1.398, 7.0], [-7.872, -4.545, 7.0], [-7.266, 6.992, 7.0], [-1.817, 1.748, 7.0], [-10.294, 3.846, 7.0], [-6.055, 2.797, 7.0], [-4.239, 10.139, 7.0], [-9.083, -0.35, 7.0], [-3.028, 5.943, 7.0]]}, "structure_after_dft": {"cell_A": [[-3.633, 12.586, 0.0], [-9.083, -9.439, 0.0], [0.0, 0.0, 33.158]], "symbols": ["Hf", "S", "S", "Hf", "S", "S", "Hf", "S", "S", "Hf", "S", "S", "Hf", "S", "S", "Hf", "S", "S", "Hf", "S", "S", "Hf", "S", "S", "Hf", "S", "S", "Hf", "S", "S", "Hf", "S", "S", "Hf", "S", "S", "Hf", "S", "S", "Sb", "Sb", "Sb", "Sb", "Sb", "Sb", "Sb", "Sb", "Sb", "Sb", "Sb", "Sb", "Sb", "Sb", "Sb", "Sb", "Sb", "Sb", "Sb", "Sb", "Sb", "Sb", "Sb", "Sb", "Sb", "Sb", "Sb", "Sb", "Sb", "Sb", "Sb", "Sb", "Sb", "Sb", "Sb", "Sb", "Sb", "Sb", "Sb", "Sb", "Sb", "Sb", "Sb", "Sb", "Sb", "Sb", "Sb", "Sb", "Sb", "Sb", "Sb", "Sb", "Sb", "Sb", "Sb", "Sb", "Sb", "Sb", "Sb", "Sb", "Sb", "Sb", "Sb", "Sb", "Sb", "Sb", "Sb", "Sb", "Sb", "Sb", "Sb", "Sb"], "positions_A": [[-10.756, 4.167, 24.641], [-10.767, 6.254, 26.094], [-8.905, 5.206, 23.241], [-12.572, 7.32, 24.661], [-12.553, 9.418, 26.096], [-10.75, 8.351, 23.202], [-14.393, 10.471, 24.703], [-14.39, 12.583, 26.102], [-12.596, 11.512, 23.205], [-8.944, 7.31, 24.687], [-8.952, 9.425, 26.091], [-7.11, 8.334, 23.259], [-10.757, 10.464, 24.636], [-10.761, 12.549, 26.085], [-8.93, 11.521, 23.199], [-12.572, 13.609, 24.653], [-12.602, 15.689, 26.11], [-10.736, 14.681, 23.243], [-7.126, 10.462, 24.663], [-7.11, 12.558, 26.094], [-5.313, 11.508, 23.196], [-8.933, 13.609, 24.681], [-8.936, 15.68, 26.16], [-7.123, 14.698, 23.246], [-10.753, 16.75, 24.741], [-10.784, 18.854, 26.166], [-8.934, 17.809, 23.326], [-3.495, 10.466, 24.657], [-3.488, 12.566, 26.08], [-1.676, 11.505, 23.188], [-5.303, 13.613, 24.648], [-5.273, 15.691, 26.12], [-3.489, 14.668, 23.188], [-7.118, 16.761, 24.753], [-7.106, 18.868, 26.176], [-5.336, 17.817, 23.263], [-8.946, 19.902, 24.761], [-8.945, 22.037, 26.126], [-7.154, 20.929, 23.264], [-2.387, 8.391, 19.921], [-5.457, 5.246, 19.897], [-1.206, 4.173, 19.923], [-8.492, 2.102, 19.928], [-4.257, 1.024, 19.924], [0.004, -0.002, 19.956], [-7.263, -2.097, 19.924], [-6.652, 9.46, 19.921], [-9.707, 6.319, 19.93], [-10.305, 3.861, 18.436], [-4.217, 10.144, 18.433], [-9.065, -0.344, 18.408], [-7.279, 7.012, 18.422], [-3.013, 5.94, 18.423], [-7.881, -4.536, 18.411], [-6.067, 2.785, 18.419], [-1.823, 1.723, 18.434], [-4.849, -1.407, 18.403], [-10.9, 1.398, 16.122], [-4.844, 7.691, 16.122], [-9.689, -2.797, 16.122], [-7.872, 4.545, 16.122], [-3.633, 3.496, 16.122], [-8.478, -6.992, 16.122], [-6.661, 0.35, 16.122], [-2.422, -0.699, 16.122], [-5.45, -3.846, 16.122], [-6.055, -6.293, 14.634], [-9.083, -9.439, 14.634], [-8.478, 2.098, 14.634], [-3.028, -3.146, 14.634], [-11.505, -1.049, 14.634], [-7.266, -2.098, 14.634], [-5.45, 5.244, 14.634], [-10.294, -5.244, 14.634], [-4.239, 1.049, 14.634], [-10.294, 3.846, 12.364], [-4.239, 10.139, 12.364], [-9.083, -0.35, 12.364], [-7.266, 6.992, 12.364], [-3.028, 5.943, 12.364], [-7.872, -4.545, 12.364], [-6.055, 2.797, 12.364], [-1.817, 1.748, 12.364], [-4.844, -1.398, 12.364], [-5.45, -3.846, 10.878], [-8.478, -6.992, 10.878], [-7.872, 4.545, 10.878], [-2.422, -0.699, 10.878], [-10.9, 1.398, 10.878], [-6.661, 0.35, 10.878], [-4.844, 7.691, 10.878], [-9.689, -2.797, 10.878], [-3.633, 3.496, 10.878], [-6.055, -6.293, 8.586], [-9.083, -9.439, 8.586], [-8.478, 2.098, 8.586], [-3.028, -3.146, 8.586], [-11.505, -1.049, 8.586], [-7.266, -2.098, 8.586], [-5.45, 5.244, 8.586], [-10.294, -5.244, 8.586], [-4.239, 1.049, 8.586], [-4.844, -1.398, 7.09], [-7.872, -4.545, 7.09], [-7.266, 6.992, 7.09], [-1.817, 1.748, 7.09], [-10.294, 3.846, 7.09], [-6.055, 2.797, 7.09], [-4.239, 10.139, 7.09], [-9.083, -0.35, 7.09], [-3.028, 5.943, 7.09]]}}], "notes_on_the_results": {"notes": ["in the slab's own method the sheet's conduction edge lies at +0.05 eV from the Fermi level, so with 0.1 eV of smearing electrons enter that band and hold the Fermi level there; the electron barrier uses HSE06's edge with its spin–orbit shift, which lies at +0.19 eV from that one"]}, "run_times": ["starting structure from the learned potential PET-MAD, 2 runs (93 to 111 atoms): 26 to 29 s each on 16 vCPUs (AMD EPYC).", "r²SCAN+rVV10 relaxation in our DFT code (93 atoms): 1,184 s on 16 vCPUs (AMD EPYC).", "r²SCAN+rVV10 single point in our DFT code, 2 runs (93 to 111 atoms): 126 to 359 s each on 60 vCPUs (AMD EPYC).", "r²SCAN+rVV10 single points on the whole and its two parts in our DFT code (93 atoms): 292 s on 16 vCPUs (AMD EPYC).", "r²SCAN+rVV10 relaxation in our DFT code (111 atoms): 898 s on 60 vCPUs (AMD EPYC).", "r²SCAN+rVV10 single points on the whole and its two parts in our DFT code (111 atoms): 311 s on 60 vCPUs (Intel Xeon)."]}